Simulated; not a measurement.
{"formula": "TmZnAl", "space_group": "P6_3/mmc", "property": "plasma frequency and Fermi velocity", "method": {"name": "r²SCAN", "program": "Our DFT code and BoltzTraP2 26.3.1", "known_error": "In our tests on 28 metals, its plasma frequencies missed the measured ones by 13% in the median and were mostly too high, most of all in the magnets Fe and FeSn, at 1.7 and 2.6 times the measured."}, "notes": ["BoltzTraP2 interpolated the bands from 16632 irreducible k-points. The sums over the Fermi surface are at 300 K, without spin–orbit coupling. The plasma frequency is Drude's, unscreened. All electrons are taken to have one mean free path λ, which isn't calculated. Correlations that make electrons heavier are left out.", "The remaining notes are on the crystal's structure and ground state.", "A real form can lie above another if it is made at high pressure or temperature. DFT can also misrank two forms, as r²SCAN puts rutile above anatase, and hcp Co above bcc.", "Tm is calculated as trivalent, with its 4f electrons held in the core, so their moment and levels are left out. Its PAW file is pslibrary's, regenerated with an added f projector that was set by agreement with VASP."], "caution": "Some of these results are doubtful; see the notes after them.", "structure": {"cell": {"a": 4.402, "c": 7.043}, "sites": [["Tm", "2a", 0, 0, 0], ["Zn", "2c", "1/3", "2/3", 0.25], ["Al", "2d", "1/3", "2/3", 0.75]], "relaxed_in": "r²SCAN", "starting_structure": "a calculated one from the Materials Project"}, "values": {"plasma_frequency_eV": 5.0, "rms_fermi_velocity_1e5_m_per_s": 5.51, "resistivity_times_mean_free_path_1e-16_ohm_m2": 12.1, "lowest_plasma_frequency_eV": 4.89, "highest_plasma_frequency_eV": 5.06, "resistivity_times_mean_free_path_along_best_axis_1e-16_ohm_m2": 11.4, "resistivity_times_mean_free_path_along_worst_axis_1e-16_ohm_m2": 12.5}, "ground_state": {"method": "r²SCAN", "program": "our DFT code", "energy_above_hull_meV_per_atom": 16, "magnetic_order_without_4f_moments": "none"}, "notes_on_the_results": {"notes": ["The plasma frequency is 5.06 eV in the ab plane and 4.89 along c, with a root mean square of 5.00. On their own k-mesh, these sums have 0.62 states per eV and atom at the Fermi level.", "The resistivity times λ is 12.5 × 10⁻¹⁶ Ω m² in the ab plane and 11.4 along c, with a harmonic mean of 12.1.", "These figures aren't quite converged: between the two densest k-meshes that were used, the lowest, the middle and the highest plasma frequency differ by 0.40, 0.01 and 0.01 eV, and their root mean square by 3%.", "The remaining notes are on the crystal's structure and ground state.", "Another structure of this formula, one built by analogy with a form of SmZnAl, in space group C2/m, lies 6 meV per atom below the crystal."]}, "run_times": {"this_property": ["Our DFT code, r²SCAN single point with band energies, 2 runs (6 atoms, 486 k-points): 9 s (bands at 64 k-points) and 13 s (bands at 162 k-points) on 4 vCPUs (AMD EPYC).", "Our DFT code, r²SCAN single point with band energies, 23 runs (6 atoms, 486 k-points): from 7 s (bands at 320 k-points) to 19 s (bands at 1,848 k-points) on 16 vCPUs (AMD EPYC), summing to 4.7 min.", "BoltzTraP2, band interpolation and Boltzmann transport, 5 runs (6 atoms): from 11 s (5 bands, 64 irreducible k-points) to 49 s (6 bands, 2,254 irreducible k-points) on 4 vCPUs (AMD EPYC), summing to 2.0 min.", "BoltzTraP2, band interpolation and Boltzmann transport, 2 runs (6 atoms, 6 bands): 3.8 min (5,890 irreducible k-points) and 44 min (16,632 irreducible k-points) on 32 vCPUs (AMD EPYC).", "Together these used 27 vCPU-hours."]}}